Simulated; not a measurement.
{"formula": "Ti6Pt7Al16", "space_group": "Fm-3m", "property": "electric field gradients and quadrupole couplings", "method": {"name": "r²SCAN", "program": "dft", "known_error": "These runs use's own PAW data, which differ from the ground state's."}, "notes": ["The gradients are for atoms at rest. Vzz is the tensor's principal value of largest size. A coupling is the size of eQVzz/h, for the isotope's tabulated quadrupole moment Q (Stone, IAEA, INDC(NDS)-0833, 2021). A site's number counts its element's sites in the structure's order.", "Spin–orbit coupling is left out, which can move the gradients at and beside Pt. In our tests it moved some heavy elements' by next to nothing, and Bi's in Bi₂Se₃ by over half."], "caution": "Some of these results are doubtful; see the notes after them.", "structure": {"cell": {"a": 12.159}, "sites": [["Ti", "24e", 0.3269, 0, 0], ["Pt", "4a", 0, 0, 0], ["Pt", "24d", 0, 0.25, 0.25], ["Al", "32f", 0.1201, 0.1201, 0.1201], ["Al", "32f", 0.3389, 0.3389, 0.3389]], "relaxed_in": "r²SCAN", "starting_structure": "a calculated one from the Materials Project"}, "values": {"sites": {"Ti": {"Vzz_1e21_V_per_m2": 1.56, "asymmetry": 0.0, "isotope": "49Ti", "quadrupole_coupling_size_MHz": 9.32, "highest_NQR_line_MHz": 2.0}, "Pt1": {"Vzz_1e21_V_per_m2": 0.0}, "Pt2": {"Vzz_1e21_V_per_m2": 8.73, "asymmetry": 0.49, "Vzz_axis": "along ⟨110⟩"}, "Al1": {"Vzz_1e21_V_per_m2": -0.96, "asymmetry": 0.0, "isotope": "27Al", "quadrupole_coupling_size_MHz": 3.4, "highest_NQR_line_MHz": 1.02}, "Al2": {"Vzz_1e21_V_per_m2": 1.76, "asymmetry": 0.0, "isotope": "27Al", "quadrupole_coupling_size_MHz": 6.25, "highest_NQR_line_MHz": 1.87}}}, "ground_state": {"method": "r²SCAN", "program": "dft", "energy_above_hull_meV_per_atom": 0, "magnetic_order": "none"}, "notes_on_the_results": {"notes": ["By Löwdin's projections in the DFT code, Pt2's d orbitals hold 9.00 electrons, and dxy + dx²−y² − (dxz + dyz)/2 − dz² is −0.01, with z along the axis of Vzz. These counts move charge from anions to cations, so they compare only between sites with like neighbours, and to about 0.03 electron. A positive imbalance makes Vzz more positive, but uneven p orbitals, which aren't counted, often outweigh it.", "The gradient at Pt2 is what is left of large parts that cancel.", "At Ti, Al1 and Al2, a coarser mesh of k-points may change the gradient by up to a quarter, or by 0.04 × 10²¹ V/m² where it is small.", "We haven't compared a gradient at Pt2 with measurement, so the known error doesn't cover it."]}, "run_times": {"this_property": ["r²SCAN single point with electric field gradients (29 atoms, 6×6×6 k-mesh): 47 s on 4 vCPUs (Intel Xeon).", "r²SCAN single point with electric field gradients on a coarser k-mesh as a check (29 atoms, 5×5×5 k-mesh): 13 s on 4 vCPUs (AMD EPYC).", "r²SCAN single point (29 atoms, 6×6×6 k-mesh): 13 s on 16 vCPUs (AMD EPYC).", "Together these used 7.5 vCPU-minutes."]}}